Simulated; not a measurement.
{"series": "Core levels after adsorption of benzaldehyde on Ru(0001)", "what_changes": "how the surface is ended", "about": "These values are gathered from the members' own records, and the series may have further members that aren't given here. A pair of members is compared in the methods that have both. The methods disagree on it if two put it in opposite orders, each by more than any stated margin, and it's otherwise too close to tell if one is within that margin. Signs are counted likewise. A percentage is null where the mean size is within the margin. Agreement between methods doesn't show that they're right.", "quantities": [{"quantity": "O 1s binding energy from the Fermi level, in eV", "methods_and_checks": ["Plane-wave PAW DFT in VASP 6.6.1, as the difference of total energies with and without a core hole, corrected on a surface for the hole's periodic images. Each functional takes the same structure, which r²SCAN+rVV10 in our DFT code relaxed, mostly from a learned potential's proposal. Each element's binding energies are tied to one measured line, so the functionals' agreement on their size shows little, and it's their changes between members that test them. The runs have a frozen core, and on our test molecules r²SCAN's 2p shifts of Al, Si, P and S were on average 6 to 7% larger than all-electron PySCF's, by up to 0.6 eV, and some metals' were off by as large a share or more. A small shift whose initial- and final-state parts nearly cancel can be off by a larger one. A member with unlike atoms of an element gives the sort that its note names. Unless the quantity names an element, that atom can be of another element from one member to the next, as the one that binds comes first. Outside metals each face has its own zero, its vacuum level, so a change of binding energy between faces includes that of their potentials, and spectra wouldn't show it as it stands. Members can differ in their site and coverage, and their own records have the known errors."], "members": [{"member": "bare Ru(0001)", "note": "1s of O in benzaldehyde, bonded to C, and to 2 Ru of the surface; its sort is unchecked against measurements", "r²SCAN": 530.5, "RPBE": 530.55, "PBEsol": 530.74}, {"member": "Ru(0001), with a full layer of H in fcc hollows", "note": "1s of O in benzaldehyde (which has no bond to the surface), bonded to C; its own record has a doubt; its sort is unchecked against measurements", "r²SCAN": 530.59, "RPBE": 530.54, "PBEsol": 530.61}, {"member": "Ru(0001), with a quarter layer of O in hcp hollows (2×2)", "note": "1s of O in benzaldehyde, bonded to C, and to Ru of the surface; its sort is unchecked against measurements", "r²SCAN": 530.32, "RPBE": 530.37, "PBEsol": 530.52}], "agreement": {"margin": 0.1, "all methods": {"on_each_member's_sign": {"agree": 3, "disagree": 0}, "on_each_pair's_order": {"agree": 1, "disagree": 0, "too_close_to_tell": 2}}, "RPBE against r²SCAN": {"on_each_member's_sign": {"agree": 3, "disagree": 0}, "on_each_pair's_order": {"agree": 2, "disagree": 0, "too_close_to_tell": 1}, "mean_difference": 0.0167, "mean_absolute_difference_as_percent_of_the_mean_size": 0.0, "mean_absolute_difference_in_changes_between_members_as_percent_of_their_mean_size": 37.0}, "PBEsol against r²SCAN": {"on_each_member's_sign": {"agree": 3, "disagree": 0}, "on_each_pair's_order": {"agree": 1, "disagree": 0, "too_close_to_tell": 2}, "mean_difference": 0.153, "mean_absolute_difference_as_percent_of_the_mean_size": 0.0, "mean_absolute_difference_in_changes_between_members_as_percent_of_their_mean_size": 81.5}}}, {"quantity": "shift from free benzaldehyde's O bonded to C, in eV", "methods_and_checks": ["Plane-wave PAW DFT in VASP 6.6.1, as the difference of total energies with and without a core hole, corrected on a surface for the hole's periodic images. Each functional takes the same structure, which r²SCAN+rVV10 in our DFT code relaxed, mostly from a learned potential's proposal. Each element's binding energies are tied to one measured line, so the functionals' agreement on their size shows little, and it's their changes between members that test them. The runs have a frozen core, and on our test molecules r²SCAN's 2p shifts of Al, Si, P and S were on average 6 to 7% larger than all-electron PySCF's, by up to 0.6 eV, and some metals' were off by as large a share or more. A small shift whose initial- and final-state parts nearly cancel can be off by a larger one. A member with unlike atoms of an element gives the sort that its note names. Unless the quantity names an element, that atom can be of another element from one member to the next, as the one that binds comes first. Outside metals each face has its own zero, its vacuum level, so a change of binding energy between faces includes that of their potentials, and spectra wouldn't show it as it stands. Members can differ in their site and coverage, and their own records have the known errors."], "members": [{"member": "bare Ru(0001)", "note": "1s of O in benzaldehyde, bonded to C, and to 2 Ru of the surface; counted from free benzaldehyde's O bonded to C; its sort is unchecked against measurements", "r²SCAN": -1.85, "RPBE": -1.89, "PBEsol": -1.58}, {"member": "Ru(0001), with a full layer of H in fcc hollows", "note": "1s of O in benzaldehyde (which has no bond to the surface), bonded to C; counted from free benzaldehyde's O bonded to C; its own record has a doubt; its sort is unchecked against measurements", "r²SCAN": -1.8, "RPBE": -1.93, "PBEsol": -1.86}, {"member": "Ru(0001), with a quarter layer of O in hcp hollows (2×2)", "note": "1s of O in benzaldehyde, bonded to C, and to Ru of the surface; counted from free benzaldehyde's O bonded to C; its sort is unchecked against measurements", "r²SCAN": -1.87, "RPBE": -1.92, "PBEsol": -1.67}], "agreement": {"margin": 0.1, "all methods": {"on_each_member's_sign": {"agree": 3, "disagree": 0}, "on_each_pair's_order": {"agree": 0, "disagree": 0, "too_close_to_tell": 3}}, "RPBE against r²SCAN": {"on_each_member's_sign": {"agree": 3, "disagree": 0}, "on_each_pair's_order": {"agree": 0, "disagree": 0, "too_close_to_tell": 3}, "mean_difference": -0.0733, "mean_absolute_difference_as_percent_of_the_mean_size": 4.0, "mean_absolute_difference_in_changes_between_members_as_percent_of_their_mean_size": null}, "PBEsol against r²SCAN": {"on_each_member's_sign": {"agree": 3, "disagree": 0}, "on_each_pair's_order": {"agree": 0, "disagree": 0, "too_close_to_tell": 3}, "mean_difference": 0.137, "mean_absolute_difference_as_percent_of_the_mean_size": 9.6, "mean_absolute_difference_in_changes_between_members_as_percent_of_their_mean_size": null}}}, {"quantity": "C 1s binding energy from the Fermi level, in eV", "methods_and_checks": ["Plane-wave PAW DFT in VASP 6.6.1, as the difference of total energies with and without a core hole, corrected on a surface for the hole's periodic images. Each functional takes the same structure, which r²SCAN+rVV10 in our DFT code relaxed, mostly from a learned potential's proposal. Each element's binding energies are tied to one measured line, so the functionals' agreement on their size shows little, and it's their changes between members that test them. The runs have a frozen core, and on our test molecules r²SCAN's 2p shifts of Al, Si, P and S were on average 6 to 7% larger than all-electron PySCF's, by up to 0.6 eV, and some metals' were off by as large a share or more. A small shift whose initial- and final-state parts nearly cancel can be off by a larger one. A member with unlike atoms of an element gives the sort that its note names. Unless the quantity names an element, that atom can be of another element from one member to the next, as the one that binds comes first. Outside metals each face has its own zero, its vacuum level, so a change of binding energy between faces includes that of their potentials, and spectra wouldn't show it as it stands. Members can differ in their site and coverage, and their own records have the known errors."], "members": [{"member": "bare Ru(0001)", "note": "1s of C in benzaldehyde, bonded to H, O and C, and to Ru of the surface; its sort is unchecked against measurements", "r²SCAN": 285.04, "RPBE": 285.05, "PBEsol": 285.15}, {"member": "Ru(0001), with a full layer of H in fcc hollows", "note": "1s of C in benzaldehyde (which has no bond to the surface), bonded to H, O and C; its own record has a doubt; its sort is unchecked against measurements", "r²SCAN": 285.71, "RPBE": 285.55, "PBEsol": 285.63}, {"member": "Ru(0001), with a quarter layer of O in hcp hollows (2×2)", "note": "1s of C in benzaldehyde, bonded to H and 2 C, and to Ru of the surface; its sort is unchecked against measurements", "r²SCAN": 283.91, "RPBE": 283.95, "PBEsol": 284.05}]}, {"quantity": "shift from free benzaldehyde's C bonded to H, O and C, in eV", "methods_and_checks": ["Plane-wave PAW DFT in VASP 6.6.1, as the difference of total energies with and without a core hole, corrected on a surface for the hole's periodic images. Each functional takes the same structure, which r²SCAN+rVV10 in our DFT code relaxed, mostly from a learned potential's proposal. Each element's binding energies are tied to one measured line, so the functionals' agreement on their size shows little, and it's their changes between members that test them. The runs have a frozen core, and on our test molecules r²SCAN's 2p shifts of Al, Si, P and S were on average 6 to 7% larger than all-electron PySCF's, by up to 0.6 eV, and some metals' were off by as large a share or more. A small shift whose initial- and final-state parts nearly cancel can be off by a larger one. A member with unlike atoms of an element gives the sort that its note names. Unless the quantity names an element, that atom can be of another element from one member to the next, as the one that binds comes first. Outside metals each face has its own zero, its vacuum level, so a change of binding energy between faces includes that of their potentials, and spectra wouldn't show it as it stands. Members can differ in their site and coverage, and their own records have the known errors."], "members": [{"member": "bare Ru(0001)", "note": "1s of C in benzaldehyde, bonded to H, O and C, and to Ru of the surface; counted from free benzaldehyde's C bonded to H, O and C; its sort is unchecked against measurements", "r²SCAN": -2.95, "RPBE": -2.88, "PBEsol": -2.65}, {"member": "Ru(0001), with a full layer of H in fcc hollows", "note": "1s of C in benzaldehyde (which has no bond to the surface), bonded to H, O and C; counted from free benzaldehyde's C bonded to H, O and C; its own record has a doubt; its sort is unchecked against measurements", "r²SCAN": -2.32, "RPBE": -2.4, "PBEsol": -2.32}, {"member": "Ru(0001), with a quarter layer of O in hcp hollows (2×2)", "note": "1s of C in benzaldehyde, bonded to H, O and C, and to Ru of the surface; counted from free benzaldehyde's C bonded to H, O and C; its sort is unchecked against measurements", "r²SCAN": -2.65, "RPBE": -2.61, "PBEsol": -2.4}], "agreement": {"margin": 0.1, "all methods": {"on_each_member's_sign": {"agree": 3, "disagree": 0}, "on_each_pair's_order": {"agree": 2, "disagree": 0, "too_close_to_tell": 1}}, "RPBE against r²SCAN": {"on_each_member's_sign": {"agree": 3, "disagree": 0}, "on_each_pair's_order": {"agree": 3, "disagree": 0}, "mean_difference": 0.01, "mean_absolute_difference_as_percent_of_the_mean_size": 2.4, "mean_absolute_difference_in_changes_between_members_as_percent_of_their_mean_size": 23.8}, "PBEsol against r²SCAN": {"on_each_member's_sign": {"agree": 3, "disagree": 0}, "on_each_pair's_order": {"agree": 2, "disagree": 0, "too_close_to_tell": 1}, "mean_difference": 0.183, "mean_absolute_difference_as_percent_of_the_mean_size": 6.9, "mean_absolute_difference_in_changes_between_members_as_percent_of_their_mean_size": 47.6}}}, {"quantity": "shift from free benzaldehyde's C bonded to 3 C, in eV", "methods_and_checks": ["Plane-wave PAW DFT in VASP 6.6.1, as the difference of total energies with and without a core hole, corrected on a surface for the hole's periodic images. Each functional takes the same structure, which r²SCAN+rVV10 in our DFT code relaxed, mostly from a learned potential's proposal. Each element's binding energies are tied to one measured line, so the functionals' agreement on their size shows little, and it's their changes between members that test them. The runs have a frozen core, and on our test molecules r²SCAN's 2p shifts of Al, Si, P and S were on average 6 to 7% larger than all-electron PySCF's, by up to 0.6 eV, and some metals' were off by as large a share or more. A small shift whose initial- and final-state parts nearly cancel can be off by a larger one. A member with unlike atoms of an element gives the sort that its note names. Unless the quantity names an element, that atom can be of another element from one member to the next, as the one that binds comes first. Outside metals each face has its own zero, its vacuum level, so a change of binding energy between faces includes that of their potentials, and spectra wouldn't show it as it stands. Members can differ in their site and coverage, and their own records have the known errors."], "members": [{"member": "bare Ru(0001)", "note": "1s of C in benzaldehyde, bonded to 3 C, and to Ru of the surface; counted from free benzaldehyde's C bonded to 3 C; its sort is unchecked against measurements", "r²SCAN": -0.99, "RPBE": -1.07, "PBEsol": -0.85}, {"member": "Ru(0001), with a full layer of H in fcc hollows", "note": "1s of C in benzaldehyde (which has no bond to the surface), bonded to 3 C; counted from free benzaldehyde's C bonded to 3 C; its own record has a doubt; its sort is unchecked against measurements", "r²SCAN": -1.49, "RPBE": -1.6, "PBEsol": -1.55}, {"member": "Ru(0001), with a quarter layer of O in hcp hollows (2×2)", "note": "1s of C in benzaldehyde, bonded to 3 C, and to 2 Ru of the surface; counted from free benzaldehyde's C bonded to 3 C; its sort is unchecked against measurements", "r²SCAN": -1.22, "RPBE": -1.27, "PBEsol": -1.06}], "agreement": {"margin": 0.1, "all methods": {"on_each_member's_sign": {"agree": 3, "disagree": 0}, "on_each_pair's_order": {"agree": 3, "disagree": 0}}, "RPBE against r²SCAN": {"on_each_member's_sign": {"agree": 3, "disagree": 0}, "on_each_pair's_order": {"agree": 3, "disagree": 0}, "mean_difference": -0.08, "mean_absolute_difference_as_percent_of_the_mean_size": 6.5, "mean_absolute_difference_in_changes_between_members_as_percent_of_their_mean_size": 12.0}, "PBEsol against r²SCAN": {"on_each_member's_sign": {"agree": 3, "disagree": 0}, "on_each_pair's_order": {"agree": 3, "disagree": 0}, "mean_difference": 0.08, "mean_absolute_difference_as_percent_of_the_mean_size": 9.7, "mean_absolute_difference_in_changes_between_members_as_percent_of_their_mean_size": 44.0}}}, {"quantity": "shift from free benzaldehyde's C bonded to H and 2 C, in eV", "methods_and_checks": ["Plane-wave PAW DFT in VASP 6.6.1, as the difference of total energies with and without a core hole, corrected on a surface for the hole's periodic images. Each functional takes the same structure, which r²SCAN+rVV10 in our DFT code relaxed, mostly from a learned potential's proposal. Each element's binding energies are tied to one measured line, so the functionals' agreement on their size shows little, and it's their changes between members that test them. The runs have a frozen core, and on our test molecules r²SCAN's 2p shifts of Al, Si, P and S were on average 6 to 7% larger than all-electron PySCF's, by up to 0.6 eV, and some metals' were off by as large a share or more. A small shift whose initial- and final-state parts nearly cancel can be off by a larger one. A member with unlike atoms of an element gives the sort that its note names. Unless the quantity names an element, that atom can be of another element from one member to the next, as the one that binds comes first. Outside metals each face has its own zero, its vacuum level, so a change of binding energy between faces includes that of their potentials, and spectra wouldn't show it as it stands. Members can differ in their site and coverage, and their own records have the known errors."], "members": [{"member": "bare Ru(0001)", "note": "1s of C in benzaldehyde, bonded to H and 2 C, and to Ru of the surface; counted from free benzaldehyde's C bonded to H and 2 C (the one at 290.79 eV in r²SCAN, 1.39 and 1.39 Å from its heavy neighbours); its sort is unchecked against measurements. Of its like atoms that share a line, only the one with the hole gives the shift. They differ in the gas, so a step to another member can include a change of atom.", "r²SCAN": -1.42, "RPBE": -1.49, "PBEsol": -1.29}, {"member": "Ru(0001), with a full layer of H in fcc hollows", "note": "1s of C in benzaldehyde (which has no bond to the surface), bonded to H and 2 C; counted from free benzaldehyde's C bonded to H and 2 C (the one at 290.63 eV in r²SCAN, 1.38 and 1.40 Å from its heavy neighbours); its own record has a doubt; its sort is unchecked against measurements. Of its like atoms that share a line, only the one with the hole gives the shift. They differ in the gas, so a step to another member can include a change of atom.", "r²SCAN": -1.58, "RPBE": -1.68, "PBEsol": -1.63}, {"member": "Ru(0001), with a quarter layer of O in hcp hollows (2×2)", "note": "1s of C in benzaldehyde, bonded to H and 2 C, and to Ru of the surface; counted from free benzaldehyde's C bonded to H and 2 C (the one at 290.63 eV in r²SCAN, 1.38 and 1.40 Å from its heavy neighbours); its sort is unchecked against measurements. Of its like atoms that share a line, only the one with the hole gives the shift. They differ in the gas, so a step to another member can include a change of atom.", "r²SCAN": -1.52, "RPBE": -1.55, "PBEsol": -1.36}], "agreement": {"margin": 0.1, "all methods": {"on_each_member's_sign": {"agree": 3, "disagree": 0}, "on_each_pair's_order": {"agree": 1, "disagree": 0, "too_close_to_tell": 2}}, "RPBE against r²SCAN": {"on_each_member's_sign": {"agree": 3, "disagree": 0}, "on_each_pair's_order": {"agree": 1, "disagree": 0, "too_close_to_tell": 2}, "mean_difference": -0.0667, "mean_absolute_difference_as_percent_of_the_mean_size": 4.4, "mean_absolute_difference_in_changes_between_members_as_percent_of_their_mean_size": 43.7}, "PBEsol against r²SCAN": {"on_each_member's_sign": {"agree": 3, "disagree": 0}, "on_each_pair's_order": {"agree": 1, "disagree": 0, "too_close_to_tell": 2}, "mean_difference": 0.08, "mean_absolute_difference_as_percent_of_the_mean_size": 7.5, "mean_absolute_difference_in_changes_between_members_as_percent_of_their_mean_size": 131.2}}}, {"quantity": "shift from the substrate's own line, of a surface atom that the species has changed, in eV", "methods_and_checks": ["Plane-wave PAW DFT in VASP 6.6.1, as the difference of total energies with and without a core hole, corrected on a surface for the hole's periodic images. Each functional takes the same structure, which r²SCAN+rVV10 in our DFT code relaxed, mostly from a learned potential's proposal. Each element's binding energies are tied to one measured line, so the functionals' agreement on their size shows little, and it's their changes between members that test them. The runs have a frozen core, and on our test molecules r²SCAN's 2p shifts of Al, Si, P and S were on average 6 to 7% larger than all-electron PySCF's, by up to 0.6 eV, and some metals' were off by as large a share or more. A small shift whose initial- and final-state parts nearly cancel can be off by a larger one. A member with unlike atoms of an element gives the sort that its note names. Unless the quantity names an element, that atom can be of another element from one member to the next, as the one that binds comes first. Outside metals each face has its own zero, its vacuum level, so a change of binding energy between faces includes that of their potentials, and spectra wouldn't show it as it stands. Members can differ in their site and coverage, and their own records have the known errors."], "members": [{"member": "bare Ru(0001)", "note": "3d5/2 of surface Ru bonded to 9 Ru, and to 2 C of the species; its sort is unchecked against measurements", "r²SCAN": -0.32, "RPBE": -0.29, "PBEsol": -0.27}, {"member": "Ru(0001), with a quarter layer of O in hcp hollows (2×2)", "note": "3d5/2 of surface Ru bonded to 9 Ru, and to O of the species; its sort is unchecked against measurements", "r²SCAN": -0.08, "RPBE": -0.06, "PBEsol": -0.04}], "agreement": {"margin": 0.1, "all methods": {"on_each_member's_sign": {"agree": 1, "disagree": 0, "too_close_to_tell": 1}, "on_each_pair's_order": {"agree": 1, "disagree": 0}}, "RPBE against r²SCAN": {"on_each_member's_sign": {"agree": 1, "disagree": 0, "too_close_to_tell": 1}, "on_each_pair's_order": {"agree": 1, "disagree": 0}, "mean_difference": 0.025, "mean_absolute_difference_as_percent_of_the_mean_size": 12.5, "mean_absolute_difference_in_changes_between_members_as_percent_of_their_mean_size": 4.2}, "PBEsol against r²SCAN": {"on_each_member's_sign": {"agree": 1, "disagree": 0, "too_close_to_tell": 1}, "on_each_pair's_order": {"agree": 1, "disagree": 0}, "mean_difference": 0.045, "mean_absolute_difference_as_percent_of_the_mean_size": 22.5, "mean_absolute_difference_in_changes_between_members_as_percent_of_their_mean_size": 4.2}}}]}